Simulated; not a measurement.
{"material": "amorphous SiO₂/largely crystalline HfO₂ with an oxide layer of 75% Ta and 25% Cs", "family": "dipole layers between amorphous silica and largely crystalline hafnia", "design": {"dopant": "Ta", "codopant": "Cs", "share": 25}, "added_cations_1e14_per_cm2": {"Cs": 1.81, "Ta": 5.44}, "method": "Learned potentials made this structure. NEP89 quenched the two films, and PET-MAD relaxed them, and then, with every mass set to 25 u, melted the middle of the stack at 5000 K, held it at 3200 K for 4.5 ps, cooled it to 1400 K in 9 ps and then to 100 K, and relaxed it. r²SCAN at 500 eV (PAW, Γ point, dipole correction) then relaxed it for up to 12 steps, towards 0.12 eV/Å. Atoms tagged 0 stayed where the potentials put them, and those tagged 2 moved as one body. The undoped stacks' and crystalline oxides' values were calculated beforehand in the DFT code, with the same PAW files. A threshold shift is the vacuum step of a blank, which is the same stack with a layer of HfO₂, less this stack's.", "check_against_measurements": "This method missed its check: for six elements, differences between mean shifts were 0.32 V off, where 0.25 was allowed and predicting no change gives 0.44. That supports a large change's direction, and not its size. The other quantities are unchecked. No measured shift was compared for Cs.", "limits": "There is no silicon channel, gate metal or fixed charge, and the layer was put at the interface by hand. The potentials have no explicit long-range electrostatics. PET-MAD's energies favour large dipoles more than r²SCAN's do, so it probably exaggerates differences between layers. The slab's free faces can set its gap. The melt's height is fixed by an assumed volume for each oxide, which the added thickness mostly repeats.", "note": "This is one small glass. Its step scatters from glass to glass by 0.6 to 1.2 V, depending on the layer, so only the mean of many is a prediction. A state's shares are as the DFT code divides it among the atoms, and another division would give other shares.", "zero_of_the_shifts": "The blank only adds HfO₂ to HfO₂, which should shift nothing, yet its vacuum step lies 0.26 ± 0.05 V from that of the stack with no layer, for an unknown cause. So the zero of these shifts is unsure by about that much, and those from the blank were mostly more negative than the measured ones.", "threshold_shift_of_all_cells_V": {"mean": -0.837, "standard_error": 0.093, "cells": 128, "mean_from_the_stack_with_no_layer": -0.572}, "r2SCAN": {"vacuum_step_hafnia_less_silica_eV": 0.455, "slab_gap_eV": 3.134, "highest_filled_state_shares": {"O": 0.95, "Si": 0.0, "Hf": 0.05, "Ta": 0.0, "Cs": 0.0}, "lowest_empty_state_shares": {"O": 0.34, "Si": 0.01, "Hf": 0.03, "Ta": 0.62, "Cs": 0.0}, "threshold_shift_V": -0.909, "largest_force_left_eV_per_angstrom": 0.091, "dopants": {"Cs": {"effective_coordination_number": 7.64, "oxygen_bond_angstrom": 3.2, "share_of_its_oxygens_on_Si": 0.41, "share_of_its_oxygens_on_Hf": 0.53}, "Ta": {"effective_coordination_number": 5.16, "oxygen_bond_angstrom": 1.944, "share_of_its_oxygens_on_Si": 0.27, "share_of_its_oxygens_on_Hf": 0.69}}, "Si_O_Si_bridges": 44, "oxygens_on_one_Si": 8, "O_O_bonds": 0}, "structure_from_the_learned_potentials": {"cell_angstrom": [10.5, 10.5, 30.0], "elements": "O O Si Si Si O O O Si O O Si O O Si O Si O Si Si O O O O O Si O Si O O O O Si O Si Si O O Si O O O O Si O O O O O O Si O O Si O O O O O O Si O Si O Si Si O O O Si Si O O O O O O O Hf O O Hf O Hf O Hf Hf O Hf O Hf Hf O O Hf O O O Hf O O O O O O Hf O O Hf O O Hf O O Hf O Hf O Hf O Hf Hf Hf O Hf O Hf O O O Hf O O O O O O O O O Hf O O Hf O Ta O O Ta O Ta O Cs O Cs O O O O Ta Ta O O Ta O O O O", "tags": "111000111001100110111010000111100000001000100111101011110011111010111000221111211121221112211211222122211221112111112111122122111212121122111112111111111111111111111111", "positions_angstrom": [[5.996, 1.321, 11.067], [9.588, 0.894, 10.518], [0.761, 6.606, 11.095], [5.177, 0.056, 6.882], [10.236, 8.836, 7.268], [8.065, 0.122, 8.581], [4.21, 4.71, 14.668], [2.538, 10.07, 10.288], [5.321, 1.31, 14.955], [1.141, 4.42, 7.661], [4.697, 5.555, 5.701], [0.579, 4.15, 13.036], [8.807, 1.556, 14.255], [2.021, 5.082, 5.297], [1.091, 3.98, 6.095], [1.468, 7.994, 11.577], [4.679, 9.524, 13.08], [6.965, 6.523, 6.845], [9.097, 10.09, 9.684], [4.837, 5.034, 9.495], [1.15, 6.294, 9.547], [5.476, 10.496, 8.445], [8.043, 6.851, 9.219], [4.266, 1.364, 6.483], [8.49, 2.088, 6.852], [3.159, 6.142, 5.827], [2.283, 10.496, 5.511], [5.519, 1.218, 9.488], [2.413, 8.82, 17.243], [1.509, 1.952, 10.418], [5.035, 6.599, 10.002], [9.384, 10.019, 6.472], [2.674, 8.983, 6.025], [4.204, 9.258, 6.602], [2.622, 1.268, 6.495], [8.585, 3.684, 6.508], [8.774, 4.814, 7.689], [2.877, 6.382, 7.414], [2.565, 1.053, 9.597], [6.706, 0.15, 6.276], [2.934, 7.616, 5.143], [1.292, 8.655, 6.857], [0.807, 0.091, 12.204], [8.154, 0.487, 7.003], [1.854, 2.555, 5.917], [8.397, 9.041, 10.711], [3.242, 4.743, 9.354], [5.299, 0.447, 13.561], [5.501, 4.132, 10.682], [9.471, 7.399, 7.075], [6.555, 2.879, 10.705], [7.084, 4.106, 5.918], [7.058, 6.991, 11.656], [0.333, 1.447, 11.406], [6.577, 2.433, 9.094], [5.272, 8.849, 11.695], [10.009, 3.853, 5.662], [5.543, 4.683, 8.065], [0.049, 2.769, 12.303], [9.662, 6.814, 11.289], [8.293, 7.407, 10.693], [4.515, 6.497, 12.571], [1.966, 9.531, 11.72], [2.164, 1.002, 8.055], [5.44, 7.217, 11.452], [2.068, 5.464, 8.478], [7.612, 1.521, 17.803], [3.996, 1.755, 9.622], [7.728, 3.212, 11.716], [8.352, 6.4, 7.707], [6.032, 5.204, 6.591], [10.206, 9.215, 8.848], [9.462, 3.161, 23.212], [1.956, 10.022, 22.593], [9.854, 1.681, 21.253], [3.084, 9.637, 12.87], [5.011, 8.479, 14.276], [2.141, 5.056, 16.935], [3.398, 8.422, 23.042], [7.753, 8.812, 21.203], [5.259, 8.988, 20.248], [1.419, 7.22, 16.99], [10.04, 8.506, 24.857], [5.82, 3.42, 21.633], [1.987, 1.427, 24.518], [3.168, 1.386, 22.855], [9.01, 8.499, 19.417], [5.166, 5.501, 21.876], [8.078, 3.127, 13.676], [4.216, 3.204, 23.008], [8.773, 1.243, 23.008], [0.643, 10.42, 20.859], [9.657, 4.616, 16.772], [6.897, 4.578, 23.753], [6.081, 10.255, 21.819], [0.21, 8.361, 20.644], [9.853, 6.856, 22.971], [7.299, 7.569, 24.783], [6.024, 6.442, 23.832], [2.314, 10.279, 19.585], [9.967, 9.997, 22.717], [1.591, 3.378, 22.719], [2.068, 8.474, 24.672], [7.496, 3.526, 20.487], [5.347, 6.378, 16.024], [0.713, 6.748, 24.432], [1.81, 6.638, 22.733], [1.968, 1.652, 21.104], [6.144, 7.202, 20.819], [2.559, 4.927, 20.897], [1.979, 4.853, 24.741], [3.48, 1.636, 19.623], [10.137, 2.757, 18.952], [2.987, 7.959, 21.047], [8.318, 1.906, 19.671], [5.956, 0.396, 16.091], [8.806, 5.066, 22.973], [5.224, 8.682, 17.662], [0.815, 3.477, 20.773], [6.834, 0.531, 19.923], [1.331, 6.686, 20.674], [3.11, 4.998, 23.033], [0.598, 3.21, 24.413], [0.645, 5.194, 19.166], [8.469, 8.365, 23.378], [9.982, 1.245, 24.7], [3.564, 8.748, 18.982], [10.218, 4.986, 21.411], [1.76, 3.825, 14.079], [7.466, 10.159, 23.376], [3.618, 4.937, 18.948], [10.003, 5.036, 24.753], [4.338, 3.814, 17.089], [5.483, 8.214, 22.595], [7.5, 6.608, 22.329], [7.599, 6.956, 19.366], [4.028, 6.589, 24.093], [4.394, 10.346, 23.28], [7.671, 9.119, 17.911], [4.524, 0.533, 18.388], [6.556, 7.191, 17.633], [4.617, 1.3, 21.229], [4.646, 3.463, 19.889], [0.774, 10.095, 24.306], [9.699, 4.576, 13.831], [6.367, 0.059, 17.989], [0.035, 6.919, 15.294], [2.579, 7.07, 15.063], [9.09, 5.828, 15.477], [2.206, 3.182, 18.987], [4.213, 6.721, 14.478], [10.285, 7.722, 18.018], [10.37, 0.186, 16.545], [9.629, 10.446, 19.471], [8.168, 9.367, 13.799], [1.414, 2.649, 16.51], [7.408, 4.868, 14.733], [1.094, 5.318, 12.034], [6.224, 2.701, 14.823], [5.891, 4.45, 15.994], [0.608, 3.904, 17.804], [5.071, 6.352, 19.103], [6.846, 4.936, 17.426], [2.861, 3.516, 15.621], [6.925, 1.786, 22.32], [3.811, 1.916, 15.212], [7.939, 7.121, 16.096], [2.49, 6.855, 18.863]]}, "structure_after_r2SCAN": {"cell_angstrom": [10.5, 10.5, 30.0], "elements": "O O Si Si Si O O O Si O O Si O O Si O Si O Si Si O O O O O Si O Si O O O O Si O Si Si O O Si O O O O Si O O O O O O Si O O Si O O O O O O Si O Si O Si Si O O O Si Si O O O O O O O Hf O O Hf O Hf O Hf Hf O Hf O Hf Hf O O Hf O O O Hf O O O O O O Hf O O Hf O O Hf O O Hf O Hf O Hf O Hf Hf Hf O Hf O Hf O O O Hf O O O O O O O O O Hf O O Hf O Ta O O Ta O Ta O Cs O Cs O O O O Ta Ta O O Ta O O O O", "tags": "111000111001100110111010000111100000001000100111101011110011111010111000221111211121221112211211222122211221112111112111122122111212121122111112111111111111111111111111", "positions_angstrom": [[5.997, 1.321, 11.046], [9.612, 0.854, 10.524], [0.811, 6.584, 11.095], [5.177, 0.056, 6.882], [10.236, 8.836, 7.268], [8.065, 0.122, 8.581], [4.433, 4.471, 14.553], [2.641, 10.051, 10.28], [5.534, 1.104, 14.899], [1.141, 4.42, 7.661], [4.697, 5.555, 5.701], [0.743, 4.068, 12.992], [9.008, 1.356, 14.11], [2.021, 5.082, 5.297], [1.091, 3.98, 6.095], [1.555, 7.957, 11.556], [4.761, 9.375, 13.057], [6.965, 6.523, 6.845], [9.09, 10.072, 9.688], [4.837, 5.005, 9.493], [1.151, 6.299, 9.529], [5.476, 10.496, 8.445], [8.084, 6.833, 9.222], [4.266, 1.364, 6.483], [8.49, 2.088, 6.852], [3.159, 6.142, 5.827], [2.283, 10.496, 5.511], [5.531, 1.231, 9.472], [2.653, 8.478, 17.195], [1.536, 1.904, 10.403], [5.075, 6.569, 9.941], [9.384, 10.019, 6.472], [2.674, 8.983, 6.025], [4.204, 9.258, 6.602], [2.622, 1.268, 6.495], [8.585, 3.684, 6.508], [8.774, 4.814, 7.689], [2.877, 6.382, 7.414], [2.608, 1.032, 9.589], [6.706, 0.15, 6.276], [2.934, 7.616, 5.143], [1.292, 8.655, 6.857], [0.888, 0.037, 12.174], [8.154, 0.487, 7.003], [1.854, 2.555, 5.917], [8.395, 9.014, 10.704], [3.238, 4.731, 9.35], [5.481, 0.254, 13.498], [5.522, 4.105, 10.665], [9.471, 7.399, 7.075], [6.587, 2.862, 10.692], [7.084, 4.106, 5.918], [7.11, 6.912, 11.636], [0.375, 1.383, 11.396], [6.604, 2.425, 9.074], [5.28, 8.735, 11.632], [10.009, 3.853, 5.662], [5.543, 4.683, 8.065], [0.093, 2.731, 12.252], [9.718, 6.817, 11.302], [8.34, 7.38, 10.7], [4.61, 6.325, 12.497], [2.062, 9.492, 11.707], [2.164, 1.002, 8.055], [5.494, 7.122, 11.41], [2.068, 5.464, 8.478], [7.906, 1.19, 17.724], [4.013, 1.783, 9.572], [7.797, 3.17, 11.655], [8.352, 6.4, 7.707], [6.032, 5.204, 6.591], [10.206, 9.215, 8.848], [9.757, 2.785, 23.134], [2.251, 9.646, 22.515], [10.156, 1.311, 21.176], [3.166, 9.581, 12.875], [5.101, 8.289, 14.206], [2.357, 4.752, 16.822], [3.694, 8.046, 22.963], [8.034, 8.463, 21.126], [5.532, 8.637, 20.175], [1.647, 6.891, 16.943], [10.336, 8.13, 24.778], [6.111, 3.035, 21.555], [2.282, 1.051, 24.44], [3.463, 1.009, 22.777], [9.259, 8.178, 19.343], [5.455, 5.127, 21.791], [8.305, 2.955, 13.583], [4.511, 2.828, 22.929], [9.068, 0.867, 22.929], [0.933, 10.046, 20.791], [9.892, 4.349, 16.761], [7.192, 4.202, 23.674], [6.37, 9.887, 21.746], [0.48, 7.996, 20.549], [10.148, 6.48, 22.892], [7.594, 7.192, 24.705], [6.319, 6.066, 23.753], [2.62, 9.912, 19.54], [10.262, 9.621, 22.638], [1.887, 3.002, 22.64], [2.363, 8.097, 24.593], [7.784, 3.154, 20.41], [5.549, 6.147, 15.945], [1.008, 6.372, 24.353], [2.105, 6.261, 22.655], [2.256, 1.295, 21.024], [6.41, 6.834, 20.746], [2.843, 4.562, 20.806], [2.274, 4.477, 24.663], [3.757, 1.299, 19.554], [10.41, 2.394, 18.867], [3.272, 7.574, 20.976], [8.607, 1.531, 19.587], [6.181, 0.158, 16.002], [9.102, 4.689, 22.894], [5.46, 8.415, 17.589], [1.095, 3.092, 20.697], [7.108, 0.175, 19.827], [1.582, 6.308, 20.621], [3.405, 4.622, 22.954], [0.894, 2.834, 24.334], [0.925, 4.84, 19.1], [8.764, 7.989, 23.3], [10.278, 0.869, 24.621], [3.817, 8.365, 18.935], [10.537, 4.61, 21.348], [1.982, 3.658, 13.926], [7.761, 9.782, 23.297], [3.884, 4.593, 18.903], [10.298, 4.66, 24.674], [4.566, 3.569, 16.977], [5.778, 7.837, 22.516], [7.793, 6.24, 22.237], [7.84, 6.643, 19.269], [4.324, 6.213, 24.015], [4.69, 9.97, 23.201], [7.92, 8.808, 17.833], [4.802, 0.275, 18.288], [6.787, 6.929, 17.559], [4.912, 0.952, 21.15], [4.924, 3.123, 19.807], [1.07, 9.719, 24.227], [9.892, 4.444, 13.836], [6.617, -0.243, 17.905], [0.223, 6.66, 15.261], [2.745, 6.791, 14.982], [9.278, 5.587, 15.497], [2.483, 2.828, 18.859], [4.387, 6.489, 14.418], [10.502, 7.366, 17.94], [10.726, -0.149, 16.414], [9.92, 10.103, 19.379], [8.253, 9.152, 13.926], [1.595, 2.389, 16.327], [7.617, 4.66, 14.655], [1.17, 5.275, 11.99], [6.449, 2.479, 14.741], [6.102, 4.22, 15.899], [0.841, 3.575, 17.728], [5.302, 6.052, 19.016], [7.114, 4.696, 17.3], [3.05, 3.302, 15.509], [7.226, 1.403, 22.225], [4.02, 1.695, 15.138], [8.116, 6.926, 15.994], [2.726, 6.505, 18.794]]}, "run_times": ["melt and quench of 2 cells with the learned potential PET-MAD, 64 runs (168 atoms): 2,110 to 6,771 s each on 4 vCPUs (AMD EPYC, Intel Xeon).", "r²SCAN relaxation, 128 runs (168 atoms): 144 to 1,174 s each on 16 vCPUs (AMD EPYC, Intel Xeon).", "HSE06 single point, 4 runs (168 atoms): 467 to 1,101 s each on 16 vCPUs (AMD EPYC)."]}